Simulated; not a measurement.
{"conductor": "TaN (WC type)", "space_group": "P-6m2 (187)", "shape": "a free-standing (0001) film with both faces ending in Ta", "atoms_in_the_bare_cut's_repeat": "Ta5N4", "cover_on_the_upper_face": "Cl", "nominal_thickness_nm_at_r²SCAN's_lattice": 1.3, "series": ["The (0001) films of TaN (WC type) with both faces ending in Ta, with Cl on the upper face", "Covers on the 1.30 nm (0001) film of TaN (WC type) with both faces ending in Ta"], "about": "The ballistic conductance counts the channels that are open along the current, with the atoms at rest. It's the most that this perfect periodic structure could pass, with ideal contacts, and isn't a resistivity: a real line conducts far less once it's longer than a mean free path, and roughness can scatter its surface's states most.", "method": "Plane-wave PAW DFT in VASP, in r²SCAN, PBEsol, RPBE and PBEsol+SOC, at 450 eV, with the datasets N, Cl and Ta_pv, about 13 Å of vacuum and no dipole correction. The structure is r²SCAN's, and in PBEsol and RPBE it's scaled evenly to that method's own bulk volume, without being relaxed again. PBEsol+SOC adds spin–orbit coupling to PBEsol's converged potential, without further self-consistency. The self-consistent run, which gives the work function, has a Gaussian smearing of 0.06 eV, and k-points that span 60 Å or more. In its fixed potential we took the bands and their slopes at 240 k-points in r²SCAN. Our own script then continued each level linearly across its cell of that mesh, found the chemical potential at 300 K, and averaged the number of open channels over the electrons' energies. The bulk's values are calculated likewise, along the same direction. The nominal thickness is that of a layer that holds the conductor's atoms at the bulk's mean volume for an atom. The adsorption energy is over the bare film and half of a molecule of Cl2, at 0 K and with no zero-point energy, so a negative one binds. 1 fΩ m² is 10⁻¹⁵ Ω m², and one quantum is 77.5 µS.", "structure_found_by": "It's a flat cut through the crystal. It keeps r²SCAN's bulk lattice along its plane, in the shortest repeat. PBEsol relaxed all its atoms, both as cut and from a shaken start with no symmetry. The shaken one ended no lower, to within 5 meV, so r²SCAN then relaxed the other. Longer repeats and other packings weren't searched, so it needn't be the lowest form, and a real film might reconstruct or break up. One Cl atom in each 2 of those repeats was then set on the upper face at 6 places in turn, and the whole film was shaken and relaxed in PBEsol. Those ended up to 0.29 eV apart, and r²SCAN relaxed the lowest, in any symmetry that it nearly had and that cost it no energy. It did the same for the next that was over 0.02 eV higher, and this is the lower of the two. Other coverages, other orders and starts beneath the face weren't tried. The cover has one atom in every 2 repeats of the bare film, or 6.7 per nm². It's perfectly ordered, so it changes the bands but scatters nothing. Its atoms lie 2.9 Å apart, in rows that are 5.1 Å apart and run at 60° to [11-20] and 30° to [1-100]. r²SCAN's relaxation has 0.1 eV of smearing, and k-points that span 40 Å or more. With those it also tried a start with parallel moments and one with mixed signs. Moments lowered it, but were all under 0.1 μB once it had relaxed again, so the final runs start with no spin. r²SCAN was also searched again with its final run's settings, from parallel and mixed moments, and the lowest settled state is taken if it's over 3 meV lower, in that method alone and with no further relaxation. Another magnetic order may be lower still. The bare film, with which it's compared, is magnetic.", "tests": "Our sums gave free electrons' exact conductance within 1% in one, two and three dimensions, but they can miscount at a node or a small gap, usually upwards, unless the mesh there is very fine. Several metals' bulk conductances are within about 1% of those that a second code, our DFT code, gave by another method, and CoSi's and CuAl2's within 3%. A finer mesh moved most tested bulks' by at most about 1%. In seven films, of Cu, Ru, Mo, NiAl, MoP, CoSi and NbAs, a cutoff of 600 eV, 5 Å more vacuum, denser k-points or a finer mesh for the bands moved r²SCAN's conductance by at most 1.1%, its excess energy by 0.4% and its work function by 0.03 eV (0.7%). ", "lab_check": "The conductance hasn't been checked against measurements. The work functions missed our check, on 24 clean faces of ten elements, in films of 1.5 nm or more, against Derry, Kern and Worth's recommended values (as arXiv:1902.07811 quotes them). On average r²SCAN's were 0.28 eV (5.9%) off, PBEsol's 0.20 eV (4.2%) and RPBE's 0.41 eV (8.7%), mostly too low, where our mark was 5%. Their changes between faces were 38 to 43% off, against a mark of 35%, though about 89% had the right sign.", "doubts": ["Some of these results are doubtful; see the notes after them."], "results": {"r²SCAN": {"ballistic_conductance_along": {"[11-20]": {"in_quanta_of_2e2_over_h_per_nm_of_width": 4.2, "per_area_of_the_cross_section_per_fOhm_m2": 0.251, "the_bulk's_per_fOhm_m2": 0.0358, "over_the_bulk's": 7.01, "over_the_bare_film's": 0.653, "quanta_with_the_chemical_potential_shifted_by_eV": {"-0.2": 6.15, "-0.1": 5.17, "+0.1": 3.05, "+0.2": 2.8}, "percent_in_the_up_spin": 29, "conductivity_over_the_bulk's_if_all_states_had_one_lifetime": 5.97}, "[1-100]": {"in_quanta_of_2e2_over_h_per_nm_of_width": 4.13, "per_area_of_the_cross_section_per_fOhm_m2": 0.247, "the_bulk's_per_fOhm_m2": 0.0358, "over_the_bulk's": 6.89, "over_the_bare_film's": 0.66, "quanta_with_the_chemical_potential_shifted_by_eV": {"-0.2": 6.2, "-0.1": 5.14, "+0.1": 3.02, "+0.2": 2.74}, "percent_in_the_up_spin": 30, "conductivity_over_the_bulk's_if_all_states_had_one_lifetime": 5.98}}, "density_of_states_at_the_chemical_potential_per_eV_and_atom_of_the_conductor": 0.208, "the_bulk's_density_of_states": 0.0277, "mean_of_the_two_faces'_work_functions_eV": 4.6, "adsorption_energy_eV_per_atom": -3.48, "moments_in_the_atoms'_spheres_muB": {"least": 0.0, "most": 0.17, "sum": 0.34}, "another_state_of_the_spins": {"from": "the relaxation's own state, so the values above are from larger starting moments", "the_cell's_energy_over_the_state_above_eV": 0.005, "moments_muB": "none", "conductance_per_area_per_fOhm_m2": {"[11-20]": 0.284, "[1-100]": 0.284}}}, "PBEsol": {"lengths_scaled_by": 0.9952, "ballistic_conductance_along": {"[11-20]": {"in_quanta_of_2e2_over_h_per_nm_of_width": 4.76, "per_area_of_the_cross_section_per_fOhm_m2": 0.286, "the_bulk's_per_fOhm_m2": 0.0464, "over_the_bulk's": 6.15, "over_the_bare_film's": 0.554, "quanta_with_the_chemical_potential_shifted_by_eV": {"-0.2": 6.79, "-0.1": 5.95, "+0.1": 3.94, "+0.2": 3.47}, "conductivity_over_the_bulk's_if_all_states_had_one_lifetime": 5.32}, "[1-100]": {"in_quanta_of_2e2_over_h_per_nm_of_width": 4.77, "per_area_of_the_cross_section_per_fOhm_m2": 0.286, "the_bulk's_per_fOhm_m2": 0.0464, "over_the_bulk's": 6.17, "over_the_bare_film's": 0.558, "quanta_with_the_chemical_potential_shifted_by_eV": {"-0.2": 6.73, "-0.1": 5.91, "+0.1": 3.91, "+0.2": 3.49}, "conductivity_over_the_bulk's_if_all_states_had_one_lifetime": 5.32}}, "density_of_states_at_the_chemical_potential_per_eV_and_atom_of_the_conductor": 0.217, "the_bulk's_density_of_states": 0.0345, "mean_of_the_two_faces'_work_functions_eV": 4.62, "adsorption_energy_eV_per_atom": -3.39}, "RPBE": {"lengths_scaled_by": 1.0087, "ballistic_conductance_along": {"[11-20]": {"in_quanta_of_2e2_over_h_per_nm_of_width": 4.7, "per_area_of_the_cross_section_per_fOhm_m2": 0.278, "the_bulk's_per_fOhm_m2": 0.0413, "over_the_bulk's": 6.73, "over_the_bare_film's": 0.547, "quanta_with_the_chemical_potential_shifted_by_eV": {"-0.2": 7.02, "-0.1": 6.09, "+0.1": 3.77, "+0.2": 3.24}, "conductivity_over_the_bulk's_if_all_states_had_one_lifetime": 5.58}, "[1-100]": {"in_quanta_of_2e2_over_h_per_nm_of_width": 4.72, "per_area_of_the_cross_section_per_fOhm_m2": 0.279, "the_bulk's_per_fOhm_m2": 0.0413, "over_the_bulk's": 6.75, "over_the_bare_film's": 0.551, "quanta_with_the_chemical_potential_shifted_by_eV": {"-0.2": 7.03, "-0.1": 6.08, "+0.1": 3.76, "+0.2": 3.24}, "conductivity_over_the_bulk's_if_all_states_had_one_lifetime": 5.59}}, "density_of_states_at_the_chemical_potential_per_eV_and_atom_of_the_conductor": 0.233, "the_bulk's_density_of_states": 0.034, "mean_of_the_two_faces'_work_functions_eV": 4.46, "adsorption_energy_eV_per_atom": -2.85}, "PBEsol+SOC": {"lengths_scaled_by": 0.9952, "ballistic_conductance_along": {"[11-20]": {"in_quanta_of_2e2_over_h_per_nm_of_width": 4.52, "per_area_of_the_cross_section_per_fOhm_m2": 0.271, "the_bulk's_per_fOhm_m2": 0.019, "over_the_bulk's": 14.3, "over_the_bare_film's": 0.552, "quanta_with_the_chemical_potential_shifted_by_eV": {"-0.2": 6.02, "-0.1": 5.36, "+0.1": 3.34, "+0.2": 3.03}, "conductivity_over_the_bulk's_if_all_states_had_one_lifetime": 12.8}, "[1-100]": {"in_quanta_of_2e2_over_h_per_nm_of_width": 4.48, "per_area_of_the_cross_section_per_fOhm_m2": 0.269, "the_bulk's_per_fOhm_m2": 0.019, "over_the_bulk's": 14.2, "over_the_bare_film's": 0.553, "quanta_with_the_chemical_potential_shifted_by_eV": {"-0.2": 6.02, "-0.1": 5.34, "+0.1": 3.33, "+0.2": 3.02}, "conductivity_over_the_bulk's_if_all_states_had_one_lifetime": 12.8}}, "density_of_states_at_the_chemical_potential_per_eV_and_atom_of_the_conductor": 0.213, "the_bulk's_density_of_states": 0.0251}}, "agreement_on_the_conductance_per_area": {"[11-20]": {"range_across_methods_as_percent_of_their_mean": 13, "it_is": "above the bulk's in every method"}, "[1-100]": {"range_across_methods_as_percent_of_their_mean": 15, "it_is": "above the bulk's in every method"}}, "inside_the_film": {"about": "In r²SCAN. The shares of the conductance along [11-20] weigh each state by its projections on the atoms' spheres, which favour d orbitals.", "layers": 9, "spacings_of_the_top_layers_in_the_bulk_and_here_A": [[1.443, 1.438], [1.443, 1.443], [1.443, 1.441]], "the_cover": {"atoms_per_nm2": 6.7, "height_over_the_conductor's_highest_atom_A": 1.79, "bonds_within_1.25_times_its_shortest_A": {"Ta": [2.5, 2.5, 2.5]}, "percent_of_the_conductance": 0.3}, "percent_of_the_conductance_by_layer_from_the_top": [["Ta2", 7.4], ["N2", 0.7], ["Ta2", 3.0], ["N2", 0.2], ["Ta2", 3.2], ["N2", 0.3], ["Ta2", 7.2], ["N2", 3.0], ["Ta2", 74.7]]}, "structure_in_r²SCAN": {"repeat_A": [[4.4058, 2.5437, 0.0], [-1.4686, 2.5437, 0.0]], "currents'_directions": {"[11-20]": [1.0, 0.0, 0.0], "[1-100]": [0.0, -1.0, 0.0]}, "atoms_A": [["Ta", 0.059, 0.006, 7.484], ["N", 2.996, 1.701, 8.957], ["Ta", 0.059, 0.006, 10.371], ["N", 2.996, 1.702, 11.826], ["Ta", 0.059, 0.006, 13.268], ["N", 2.996, 1.701, 14.716], ["Ta", 0.059, 0.006, 16.163], ["N", 2.994, 1.7, 17.587], ["Ta", 0.01, -0.023, 19.055], ["Ta", 1.527, 2.549, 7.484], ["N", 4.465, 4.245, 8.957], ["Ta", 1.527, 2.549, 10.37], ["N", 4.465, 4.245, 11.827], ["Ta", 1.528, 2.549, 13.266], ["N", 4.465, 4.245, 14.723], ["Ta", 1.527, 2.549, 16.158], ["N", 4.466, 4.246, 17.621], ["Ta", 1.56, 2.568, 19.028], ["Cl", 0.076, 1.711, 20.849]]}, "notes_on_the_results": {"doubts": ["It has moments in r²SCAN, unlike the bulk in these runs. r²SCAN tends to overestimate a metal's moments, so they may be too large or spurious.", "Only r²SCAN's values are of a state with spin, as the other methods' final runs have none, which is part of their spread.", "In r²SCAN its moments gain under 5 meV, and weren't checked on denser k-points, so the state with no spin may be as low.", "Cl atoms this close in their rows probably repel one another, so they bind more weakly than in a sparser cover, and their overlap may be much of the change in conductance.", "In r²SCAN two starts ended in different states of the spins. ", "Of the bare film. The methods differ by over half on the largest moment, which is part of their spread."]}, "run_times": ["r²SCAN relaxation of a bulk crystal, in VASP, 4 runs (1 to 2 atoms): 11 to 44 s each on 16 vCPUs (AMD EPYC, Intel Xeon).", "r²SCAN bands of a bulk crystal, in VASP (2 atoms): 494 s on 16 vCPUs (AMD EPYC).", "PBEsol relaxation of a bulk crystal, in VASP, 4 runs (1 to 2 atoms): 5 to 15 s each on 16 vCPUs (AMD EPYC, Intel Xeon).", "PBEsol bands of a bulk crystal, in VASP (2 atoms): 133 s on 16 vCPUs (Intel Xeon).", "RPBE relaxation of a bulk crystal, in VASP, 4 runs (1 to 2 atoms): 8 to 30 s each on 16 vCPUs (AMD EPYC).", "RPBE bands of a bulk crystal, in VASP (2 atoms): 160 s on 16 vCPUs (AMD EPYC).", "PBEsol bands with spin–orbit coupling of a bulk crystal, in VASP (2 atoms): 772 s on 16 vCPUs (AMD EPYC).", "PBEsol relaxation of a film, in VASP, 10 runs (9 to 19 atoms): 91 to 3,838 s each on 16 vCPUs (AMD EPYC, Intel Xeon).", "r²SCAN relaxation of a film, in VASP, 6 runs (9 to 19 atoms): 211 to 2,348 s each on 16 vCPUs (AMD EPYC, Intel Xeon).", "r²SCAN single point of a film, in VASP, 15 runs (9 to 19 atoms): 148 to 6,811 s each on 16 vCPUs (AMD EPYC, Intel Xeon).", "r²SCAN bands of a film, in VASP, 4 runs (9 to 19 atoms): 982 to 10,629 s each on 16 vCPUs (AMD EPYC, Intel Xeon).", "r²SCAN single point of a bulk crystal, in VASP, 2 runs (1 to 2 atoms): 32 to 65 s each on 16 vCPUs (Intel Xeon).", "PBEsol bands of a film, in VASP, 2 runs (9 to 19 atoms): 888 to 3,402 s each on 16 vCPUs (AMD EPYC, Intel Xeon).", "PBEsol single point of a film, in VASP, 3 runs (9 atoms): 133 to 416 s each on 16 vCPUs (AMD EPYC, Intel Xeon).", "PBEsol single point of a bulk crystal, in VASP, 2 runs (1 to 2 atoms): 11 to 13 s each on 16 vCPUs (AMD EPYC).", "RPBE bands of a film, in VASP, 2 runs (9 to 19 atoms): 416 to 6,440 s each on 16 vCPUs (AMD EPYC).", "RPBE single point of a film, in VASP, 3 runs (9 atoms): 296 to 435 s each on 16 vCPUs (AMD EPYC).", "RPBE single point of a bulk crystal, in VASP, 2 runs (1 to 2 atoms): 8 to 24 s each on 16 vCPUs (AMD EPYC).", "PBEsol bands with spin–orbit coupling of a film, in VASP, 2 runs (9 to 19 atoms): 686 to 22,458 s each on 16 vCPUs (AMD EPYC, Intel Xeon).", "PBEsol relaxation of a film, in VASP, which ended unfinished (19 atoms): 3,864 s on 16 vCPUs (Intel Xeon).", "r²SCAN relaxation of a molecule, in VASP, 2 runs (2 atoms): 20 to 36 s each on 16 vCPUs (Intel Xeon).", "r²SCAN single point of a molecule, in VASP (2 atoms): 18 s on 16 vCPUs (AMD EPYC).", "PBEsol relaxation of a molecule, in VASP, 2 runs (2 atoms): 10 to 11 s each on 16 vCPUs (Intel Xeon).", "PBEsol single point of a molecule, in VASP (2 atoms): 6 s on 16 vCPUs (Intel Xeon).", "RPBE relaxation of a molecule, in VASP, 2 runs (2 atoms): 8 to 14 s each on 16 vCPUs (AMD EPYC).", "RPBE single point of a molecule, in VASP (2 atoms): 9 s on 16 vCPUs (AMD EPYC)."]}